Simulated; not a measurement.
{"material": "amorphous Al₁O₁.₂₉N₀.₁₄ on monolayer MoS₂", "family": "amorphous insulators on monolayer channels", "design": {"channel": "MoS2", "host": "Al", "guest": null, "share": 0.1, "nitrogen": 0.1}, "what": "one periodic stack of amorphous Al₁O₁.₂₉N₀.₁₄ and monolayer MoS₂, with two interfaces", "formula": "Al57Mo12H8N9O76S24", "method": "A stack is periodic, with one perfect trigonal prismatic sheet of 12 formula units between the two faces of a film of the insulator. The film was melted and quenched alone by the learned potential PET-MAD, with every mass set to 25 u, and four hydrogens on each face, which extra anions balance (two H₂O in an oxide). Restraints kept it within 21 Å, the anions apart, and each hydrogen on an anion near its face. That potential, with D3's dispersion, laid the sheet on the film and set the stack's height. Then r²SCAN+rVV10 relaxed its atoms for up to about eight steps at Γ, and r²SCAN at one other k-point lined up the sheet and the film's middle by the potentials at their atoms. The insulator's edges are medians over 6 cells of the glass alone, which PET-MAD quenched and r²SCAN relaxed. They are from PBE0 with 1/ε∞ of exact exchange, in one snapshot of PET-MAD's zero-point and 300 K vibrations. The sheet is cut from the 2H crystal, as r²SCAN+rVV10 relaxes that. Its edges are the free sheet's in HSE06, each moved as spin–orbit coupling moves r²SCAN's. The code is our DFT code, but for the crystal, the spin–orbit shifts and the glass's ε∞, which are VASP's.", "check_against_measurements": {"summary": "This method failed its check, against 20 barriers for holes by photoemission on MoS₂ and WS₂ of one or more layers. A change of insulator was 1.31 eV off (root mean square), where 0.5 was allowed and predicting no change gives 1.28. The values were 1.0 eV off, and the worst, one each of TiO₂ and ZnO, 2.5 eV. Three changes of channel on silica were 0.95 eV off, against 0.57. Six conduction edges by internal photoemission were from 0.4 eV too low to 1.4 eV too high. These figures are from before hydrogen was tethered to the anions in the melt. The channel's gap, which the barrier for electrons subtracts, is unchecked, as are the density, the permittivity and the bonds.", "properties": {}}, "caveats": ["The barriers rest on the dipoles of the film's faces, which the potential and the assumed amount of hydrogen set, and the standard errors leave that out. The potential feels no long-range field, and nothing keeps a film unpolarised. So a stack's barriers are for the film's middle, between faces whose own can differ by 2 eV. An insulator that is grown on a sheet may meet it quite differently, and its screening of the sheet's gap isn't included.", "A stack has a gap if r²SCAN gives it over 0.3 eV at its one k-point. The others are averaged in, and the mean is unsound if they are the majority.", "By our own rule, a cell is partly crystallised if its cations' strongest Bragg peak is over half a perfect crystal's. Glassy ones have 0.15 to 0.4 of it, and some lie between.", "The hybrid's gaps of these glasses can miss those of real films by about 2 eV either way. Silica's is 9.9 eV against a measured 8.9 (Afanas'ev and Stesmans, 2000).", "The quick quench leaves defects in some films, such as molecules of water, or silicon with under four anions."], "against_photoemission": "This very pair wasn't compared. In the check's Al₂O₃ on monolayer MoS₂, the insulator's conduction edge over the channel's valence edge is 0.31 eV above one group's measured value, and the barrier for holes is 0.61 eV below one group's measured value. In the check's Al₂O₃ on multilayer MoS₂, the barrier for holes is within 0.1 eV of the median of 2 series of measurements (whose values span 0.0 eV). Nitrogen moves the valence edge, and this design may miss by another amount.", "this_stack": {"electron_barrier_ev": 1.606, "hole_barrier_ev": 2.787, "r2scan_gap_at_one_k_point_ev": 1.542}, "mean_of_all_stacks": {"electron_barrier_ev": 2.194, "hole_barrier_ev": 2.197, "percent_with_a_gap": 100.0}, "partly_crystallised": false, "strongest_bragg_peak_of_the_cations": 0.23, "closest_pair_across_without_hydrogen": {"atoms": "S–O", "angstrom": 2.87}, "hydrogens_on_no_anion": 0, "oxygens_with_two_or_more_hydrogens": 1, "quench_ps": 14.4, "structure_from_learned_potential": {"lattice_angstrom": [[11.0, 0.0, 0.0], [-5.5, 9.526, 0.0], [0.0, 0.0, 26.118]], "sites_fractional": [["Mo", 0.1841, 0.6567, 0.0659], ["S", 0.8498, 0.3229, 0.0056], ["S", 0.8512, 0.3202, 0.1244], ["Mo", 0.35, 0.9887, 0.0653], ["S", 0.0168, 0.6552, 0.0064], ["S", 0.0175, 0.6574, 0.1253], ["Mo", 0.1824, 0.1548, 0.0644], ["S", 0.8486, 0.8213, 0.0062], ["S", 0.8511, 0.824, 0.1252], ["Mo", 0.3495, 0.4895, 0.0657], ["S", 0.0156, 0.1551, 0.0051], ["S", 0.0164, 0.1565, 0.124], ["Mo", 0.516, 0.8234, 0.0666], ["S", 0.1853, 0.4916, 0.006], ["S", 0.1827, 0.4891, 0.1251], ["Mo", 0.5171, 0.3217, 0.0655], ["S", 0.1831, 0.9879, 0.0054], ["S", 0.183, 0.9891, 0.1242], ["Mo", 0.6834, 0.6562, 0.0665], ["S", 0.3512, 0.3237, 0.0057], ["S", 0.3486, 0.3206, 0.1241], ["Mo", 0.8492, 0.9886, 0.0653], ["S", 0.5168, 0.658, 0.0073], ["S", 0.5149, 0.6552, 0.1258], ["Mo", 0.6833, 0.155, 0.0653], ["S", 0.3505, 0.8221, 0.0064], ["S", 0.3492, 0.8235, 0.1256], ["Mo", 0.8509, 0.4886, 0.0663], ["S", 0.517, 0.1557, 0.0058], ["S", 0.5169, 0.1554, 0.1248], ["Mo", 0.0162, 0.8224, 0.0653], ["S", 0.6854, 0.4893, 0.0075], ["S", 0.6826, 0.4884, 0.1258], ["Mo", 0.0175, 0.323, 0.0646], ["S", 0.6821, 0.9881, 0.0063], ["S", 0.6841, 0.9901, 0.1254], ["Al", 0.1733, 0.5055, 0.3974], ["O", 0.7834, 0.5259, 0.3325], ["Al", 0.3283, 0.2124, 0.8218], ["N", 0.5363, 0.9777, 0.7079], ["O", 0.9431, 0.9479, 0.5219], ["Al", 0.7842, 0.6061, 0.5664], ["O", 0.0946, 0.4348, 0.8931], ["O", 0.0262, 0.7811, 0.3425], ["O", 0.1737, 0.0095, 0.5861], ["Al", 0.0475, 0.8716, 0.6256], ["O", 0.5795, 0.5389, 0.916], ["Al", 0.3496, 0.7984, 0.3813], ["O", 0.4016, 0.655, 0.5451], ["O", 0.5365, 0.8898, 0.3815], ["N", 0.5168, 0.0146, 0.4745], ["O", 0.6266, 0.1815, 0.7712], ["O", 0.9273, 0.9557, 0.2888], ["Al", 0.2565, 0.6879, 0.2888], ["O", 0.7003, 0.7068, 0.5715], ["Al", 0.9388, 0.8819, 0.3521], ["Al", 0.2745, 0.7427, 0.8038], ["O", 0.3151, 0.2926, 0.4205], ["O", 0.5956, 0.108, 0.5988], ["O", 0.5197, 0.3334, 0.3384], ["Al", 0.6073, 0.9169, 0.4449], ["Al", 0.4749, 0.6065, 0.2475], ["O", 0.1986, 0.8089, 0.5211], ["O", 0.0376, 0.0904, 0.721], ["O", 0.7219, 0.294, 0.6779], ["O", 0.7388, 0.4754, 0.6156], ["Al", 0.1652, 0.3052, 0.4878], ["O", 0.7735, 0.061, 0.6649], ["O", 0.9645, 0.5124, 0.5043], ["Al", 0.2173, 0.4388, 0.8513], ["Al", 0.5641, 0.1289, 0.533], ["Al", 0.0681, 0.6533, 0.5475], ["Al", 0.1252, 0.0193, 0.7611], ["Al", 0.9102, 0.3447, 0.5341], ["O", 0.2354, 0.2868, 0.3199], ["Al", 0.0991, 0.91, 0.5284], ["O", 0.0684, 0.1573, 0.447], ["Al", 0.0173, 0.4928, 0.8492], ["O", 0.681, 0.9209, 0.5743], ["N", 0.9712, 0.7402, 0.5711], ["Al", 0.181, 0.2945, 0.2526], ["O", 0.0648, 0.3222, 0.3822], ["Al", 0.2046, 0.9239, 0.3487], ["Al", 0.2559, 0.3323, 0.6611], ["O", 0.7477, 0.5713, 0.4954], ["O", 0.3357, 0.375, 0.8523], ["O", 0.5057, 0.2549, 0.4453], ["O", 0.2185, 0.013, 0.4785], ["Al", 0.7561, 0.4748, 0.6882], ["O", 0.7535, 0.7792, 0.3381], ["O", 0.1159, 0.6653, 0.833], ["O", 0.3484, 0.6529, 0.2451], ["O", 0.9099, 0.3453, 0.6023], ["O", 0.5971, 0.608, 0.81], ["Al", 0.9497, 0.4019, 0.2625], ["O", 0.8488, 0.3268, 0.3207], ["N", 0.1162, 0.4261, 0.7898], ["Al", 0.1554, 0.2088, 0.3817], ["O", 0.1447, 0.5843, 0.5883], ["Al", 0.6058, 0.9737, 0.6322], ["O", 0.3572, 0.2725, 0.6362], ["Al", 0.8299, 0.8934, 0.5756], ["O", 0.803, 0.3883, 0.2322], ["O", 0.3013, 0.0634, 0.8643], ["Al", 0.9708, 0.6028, 0.3375], ["Al", 0.7379, 0.8644, 0.2786], ["Al", 0.3855, 0.6396, 0.4772], ["Al", 0.9127, 0.3401, 0.3829], ["O", 0.2857, 0.6277, 0.3533], ["O", 0.7854, 0.6622, 0.7056], ["O", 0.1427, 0.1252, 0.2352], ["O", 0.0753, 0.241, 0.6378], ["O", 0.0248, 0.5315, 0.3899], ["Al", 0.6698, 0.5993, 0.3397], ["O", 0.0602, 0.3257, 0.5344], ["Al", 0.955, 0.4156, 0.7573], ["O", 0.9318, 0.5399, 0.7202], ["O", 0.65, 0.726, 0.2358], ["Al", 0.9431, 0.0845, 0.6663], ["N", 0.6645, 0.9804, 0.281], ["Al", 0.5254, 0.4774, 0.8557], ["O", 0.5091, 0.5538, 0.3117], ["N", 0.7272, 0.2956, 0.5283], ["Al", 0.6928, 0.33, 0.3416], ["Al", 0.452, 0.0401, 0.7587], ["Al", 0.9669, 0.7258, 0.7265], ["O", 0.0218, 0.8455, 0.7757], ["O", 0.874, 0.8394, 0.4253], ["N", 0.3296, 0.8731, 0.3142], ["O", 0.2683, 0.4814, 0.6305], ["O", 0.5258, 0.3226, 0.8342], ["O", 0.0646, 0.5841, 0.2853], ["Al", 0.715, 0.6858, 0.451], ["O", 0.9027, 0.2409, 0.7384], ["O", 0.3693, 0.4092, 0.2379], ["N", 0.7604, 0.3304, 0.4165], ["Al", 0.32, 0.6438, 0.6037], ["O", 0.6175, 0.5481, 0.406], ["O", 0.8515, 0.4142, 0.814], ["Al", 0.5918, 0.1613, 0.4247], ["Al", 0.7163, 0.1501, 0.7149], ["O", 0.2774, 0.905, 0.4049], ["O", 0.4535, 0.7857, 0.6366], ["O", 0.2771, 0.2703, 0.525], ["O", 0.1475, 0.1612, 0.8044], ["Al", 0.3117, 0.9015, 0.4701], ["Al", 0.4902, 0.3681, 0.4027], ["Al", 0.9153, 0.9987, 0.4599], ["O", 0.291, 0.6926, 0.7384], ["O", 0.3226, 0.103, 0.7645], ["Al", 0.0879, 0.389, 0.6032], ["O", 0.0909, 0.8261, 0.6807], ["O", 0.3242, 0.7394, 0.4481], ["Al", 0.7835, 0.4319, 0.4772], ["O", 0.2531, 0.3678, 0.7263], ["O", 0.3816, 0.9199, 0.8101], ["N", 0.5858, 0.7426, 0.4726], ["Al", 0.4104, 0.3745, 0.3001], ["Al", 0.3125, 0.1846, 0.5801], ["O", 0.6347, 0.4337, 0.7421], ["O", 0.4312, 0.1717, 0.5391], ["O", 0.9259, 0.9381, 0.6314], ["O", 0.5785, 0.1408, 0.3556], ["O", 0.4892, 0.6413, 0.7244], ["O", 0.3573, 0.622, 0.8236], ["Al", 0.3443, 0.1915, 0.4805], ["O", 0.1187, 0.0315, 0.3638], ["Al", 0.0815, 0.2468, 0.7605], ["Al", 0.629, 0.5993, 0.7454], ["O", 0.0557, 0.3385, 0.2452], ["O", 0.2471, 0.4765, 0.4559], ["Al", 0.5356, 0.9809, 0.3222], ["Al", 0.7292, 0.3002, 0.6087], ["Al", 0.4567, 0.7868, 0.7061], ["O", 0.784, 0.0373, 0.4495], ["Al", 0.3024, 0.5371, 0.7526], ["Al", 0.5852, 0.7549, 0.5436], ["Al", 0.6648, 0.3448, 0.794], ["H", 0.1366, 0.0962, 0.2002], ["H", 0.0087, 0.0209, 0.2669], ["H", 0.6701, 0.0207, 0.2455], ["H", 0.8037, 0.4425, 0.2034], ["H", 0.3304, 0.9969, 0.8463], ["H", 0.4595, 0.6537, 0.8252], ["H", 0.3205, 0.0684, 0.9005], ["H", 0.6591, 0.6317, 0.9199]]}, "structure_after_r2scan": {"lattice_angstrom": [[11.0, 0.0, 0.0], [-5.5, 9.526, 0.0], [0.0, 0.0, 26.118]], "sites_fractional": [["Mo", 0.1868, 0.6375, 0.0664], ["S", 0.8527, 0.3045, 0.0057], ["S", 0.8545, 0.3022, 0.1252], ["Mo", 0.353, 0.9706, 0.0659], ["S", 0.0194, 0.6359, 0.0064], ["S", 0.02, 0.6379, 0.1262], ["Mo", 0.1859, 0.1371, 0.0648], ["S", 0.8511, 0.8022, 0.0061], ["S", 0.8533, 0.8046, 0.1259], ["Mo", 0.3525, 0.4702, 0.066], ["S", 0.0187, 0.1368, 0.0051], ["S", 0.0193, 0.1377, 0.1245], ["Mo", 0.5187, 0.8042, 0.0673], ["S", 0.188, 0.4723, 0.0062], ["S", 0.1858, 0.4696, 0.1258], ["Mo", 0.5197, 0.3035, 0.0659], ["S", 0.1863, 0.9697, 0.0056], ["S", 0.1854, 0.9708, 0.1251], ["Mo", 0.6857, 0.6371, 0.0667], ["S", 0.354, 0.3048, 0.0055], ["S", 0.3516, 0.3018, 0.1249], ["Mo", 0.8523, 0.97, 0.0655], ["S", 0.5191, 0.6392, 0.0075], ["S", 0.5173, 0.6354, 0.1264], ["Mo", 0.6866, 0.1372, 0.0658], ["S", 0.3533, 0.8036, 0.0066], ["S", 0.352, 0.8048, 0.1266], ["Mo", 0.8533, 0.4698, 0.0667], ["S", 0.5197, 0.1372, 0.006], ["S", 0.52, 0.1372, 0.1258], ["Mo", 0.0187, 0.8033, 0.0656], ["S", 0.688, 0.4706, 0.0074], ["S", 0.6852, 0.47, 0.1262], ["Mo", 0.0202, 0.3044, 0.065], ["S", 0.6845, 0.9692, 0.0064], ["S", 0.6874, 0.9715, 0.1262], ["Al", 0.1742, 0.5119, 0.3969], ["O", 0.783, 0.5317, 0.3322], ["Al", 0.3277, 0.2175, 0.8223], ["N", 0.534, 0.9815, 0.7074], ["O", 0.942, 0.9524, 0.5216], ["Al", 0.7832, 0.6105, 0.5665], ["O", 0.093, 0.4377, 0.8934], ["O", 0.0254, 0.786, 0.3415], ["O", 0.1731, 0.0134, 0.5857], ["Al", 0.0472, 0.876, 0.6253], ["O", 0.5921, 0.539, 0.9155], ["Al", 0.3487, 0.8036, 0.3809], ["O", 0.4002, 0.6595, 0.545], ["O", 0.5357, 0.8963, 0.3814], ["N", 0.5161, 0.0202, 0.4744], ["O", 0.6255, 0.1851, 0.771], ["O", 0.9265, 0.9625, 0.2886], ["Al", 0.2577, 0.6933, 0.288], ["O", 0.6994, 0.7113, 0.5717], ["Al", 0.9385, 0.8869, 0.3514], ["Al", 0.2724, 0.747, 0.8041], ["O", 0.3142, 0.2974, 0.4207], ["O", 0.5948, 0.1123, 0.599], ["O", 0.5203, 0.3405, 0.3384], ["Al", 0.6055, 0.9214, 0.4448], ["Al", 0.4753, 0.6112, 0.2468], ["O", 0.1964, 0.8125, 0.52], ["O", 0.0364, 0.0942, 0.7214], ["O", 0.723, 0.2989, 0.678], ["O", 0.7378, 0.4803, 0.6161], ["Al", 0.1637, 0.3098, 0.4874], ["O", 0.7723, 0.0643, 0.6652], ["O", 0.963, 0.5167, 0.5045], ["Al", 0.2166, 0.4421, 0.852], ["Al", 0.5631, 0.1341, 0.5332], ["Al", 0.0674, 0.658, 0.5473], ["Al", 0.1246, 0.025, 0.7619], ["Al", 0.9081, 0.3487, 0.5339], ["O", 0.2358, 0.2929, 0.3199], ["Al", 0.0979, 0.9141, 0.5277], ["O", 0.0672, 0.1619, 0.4467], ["Al", 0.0162, 0.4953, 0.8491], ["O", 0.68, 0.9253, 0.5746], ["N", 0.9706, 0.7453, 0.571], ["Al", 0.1817, 0.2983, 0.2524], ["O", 0.0652, 0.3285, 0.382], ["Al", 0.2036, 0.9278, 0.348], ["Al", 0.2541, 0.3365, 0.6613], ["O", 0.7462, 0.5763, 0.4954], ["O", 0.3366, 0.3803, 0.8534], ["O", 0.5055, 0.2605, 0.4452], ["O", 0.2186, 0.0185, 0.4783], ["Al", 0.7561, 0.4796, 0.6882], ["O", 0.7531, 0.7841, 0.3375], ["O", 0.1145, 0.6682, 0.8336], ["O", 0.3483, 0.6569, 0.2443], ["O", 0.9086, 0.3491, 0.602], ["O", 0.5961, 0.6103, 0.8099], ["Al", 0.9519, 0.4077, 0.262], ["O", 0.8502, 0.3352, 0.3204], ["N", 0.1141, 0.4299, 0.7906], ["Al", 0.1552, 0.2134, 0.3815], ["O", 0.1431, 0.5888, 0.5886], ["Al", 0.6041, 0.9776, 0.6328], ["O", 0.3553, 0.2764, 0.6364], ["Al", 0.829, 0.8981, 0.5755], ["O", 0.81, 0.3992, 0.23], ["O", 0.2986, 0.0677, 0.8649], ["Al", 0.9706, 0.6078, 0.3364], ["Al", 0.737, 0.8689, 0.278], ["Al", 0.3848, 0.6442, 0.4771], ["Al", 0.9137, 0.3475, 0.383], ["O", 0.2865, 0.6336, 0.3527], ["O", 0.7846, 0.6677, 0.706], ["O", 0.147, 0.1297, 0.2359], ["O", 0.0735, 0.245, 0.6382], ["O", 0.0261, 0.5385, 0.3892], ["Al", 0.6692, 0.6044, 0.3395], ["O", 0.0579, 0.329, 0.534], ["Al", 0.9537, 0.4198, 0.7568], ["O", 0.9313, 0.5455, 0.7206], ["O", 0.6509, 0.7299, 0.2353], ["Al", 0.9418, 0.0879, 0.6665], ["N", 0.6591, 0.9811, 0.2797], ["Al", 0.5269, 0.4806, 0.8559], ["O", 0.5085, 0.5595, 0.3114], ["N", 0.7257, 0.3015, 0.5286], ["Al", 0.6932, 0.336, 0.3418], ["Al", 0.4509, 0.0434, 0.7586], ["Al", 0.9664, 0.7318, 0.7267], ["O", 0.0212, 0.8511, 0.776], ["O", 0.8725, 0.8435, 0.4251], ["N", 0.3292, 0.8781, 0.3138], ["O", 0.2668, 0.4845, 0.6299], ["O", 0.5237, 0.325, 0.8335], ["O", 0.0661, 0.5894, 0.2848], ["Al", 0.7137, 0.691, 0.4509], ["O", 0.902, 0.2447, 0.7386], ["O", 0.3693, 0.4139, 0.2376], ["N", 0.7606, 0.3368, 0.4163], ["Al", 0.3185, 0.6475, 0.6036], ["O", 0.6168, 0.5537, 0.4058], ["O", 0.8505, 0.4174, 0.8138], ["Al", 0.5922, 0.1671, 0.4245], ["Al", 0.7146, 0.1531, 0.7148], ["O", 0.2736, 0.9071, 0.4045], ["O", 0.4519, 0.789, 0.6368], ["O", 0.2759, 0.2753, 0.5248], ["O", 0.1472, 0.1677, 0.8048], ["Al", 0.3105, 0.9068, 0.4695], ["Al", 0.4892, 0.3739, 0.4028], ["Al", 0.9143, 0.0031, 0.4596], ["O", 0.2888, 0.696, 0.7388], ["O", 0.3211, 0.1069, 0.765], ["Al", 0.0862, 0.3923, 0.6029], ["O", 0.0904, 0.8306, 0.6806], ["O", 0.3264, 0.7456, 0.4477], ["Al", 0.7818, 0.4366, 0.4771], ["O", 0.2497, 0.3729, 0.7263], ["O", 0.3815, 0.9236, 0.81], ["N", 0.5845, 0.7473, 0.4728], ["Al", 0.4104, 0.3802, 0.2998], ["Al", 0.3108, 0.189, 0.5799], ["O", 0.6336, 0.4373, 0.7418], ["O", 0.4303, 0.1771, 0.5393], ["O", 0.9254, 0.9425, 0.6313], ["O", 0.5783, 0.1468, 0.3552], ["O", 0.4877, 0.6453, 0.7247], ["O", 0.3553, 0.6253, 0.8238], ["Al", 0.344, 0.1968, 0.4804], ["O", 0.1185, 0.0363, 0.3634], ["Al", 0.0784, 0.2511, 0.7607], ["Al", 0.6274, 0.603, 0.7452], ["O", 0.0551, 0.3404, 0.245], ["O", 0.2457, 0.4816, 0.4558], ["Al", 0.5344, 0.9862, 0.3218], ["Al", 0.7285, 0.3048, 0.6087], ["Al", 0.4544, 0.7906, 0.7063], ["O", 0.7824, 0.0411, 0.4492], ["Al", 0.3009, 0.5413, 0.7533], ["Al", 0.5839, 0.7592, 0.544], ["Al", 0.6634, 0.348, 0.7938], ["H", 0.1448, 0.0991, 0.2014], ["H", 0.0079, 0.0256, 0.2667], ["H", 0.6556, 0.0113, 0.2431], ["H", 0.8151, 0.4614, 0.2034], ["H", 0.3276, 0.0016, 0.8476], ["H", 0.4573, 0.6582, 0.8259], ["H", 0.303, 0.0639, 0.9017], ["H", 0.6718, 0.6312, 0.9195]]}, "definitions": "The barrier for holes is the channel's valence edge less the insulator's, and that for electrons is the insulator's conduction edge less the channel's. By our own rule, the glass's valence edge passes over one filled level for every 20 anions, which in oxides usually puts it 0.2 to 0.7 eV under the highest, and with nitrogen can put it further. Its conduction edge passes over up to as many empty levels that are spread over fewer than ten atoms.", "run_times": ["r²SCAN and HSE06 on the channel in our DFT code, 2 runs (3 to 12 atoms): 8 to 30 s each on 16 vCPUs (AMD EPYC, Intel Xeon).", "melt, quench and vibrations of the glass with PET-MAD, 6 runs (124 atoms): 1,336 to 3,092 s each on 4 vCPUs (AMD EPYC, Intel Xeon).", "r²SCAN relaxation of the glass in our DFT code, 6 runs (124 atoms): 96 to 401 s each on 16 vCPUs (AMD EPYC, Intel Xeon).", "levels of the glass in our DFT code, once with HSE06 and twice with dielectric-dependent PBE0, 6 runs (124 atoms): 102 to 258 s each on 16 vCPUs (AMD EPYC, Intel Xeon).", "melt and quench of the film with PET-MAD, 16 runs (150 atoms): 2,369 to 3,642 s each on 4 vCPUs (AMD EPYC).", "relaxation of the sheet on the film with PET-MAD and D3, 16 runs (186 atoms): 298 to 950 s each on 4 vCPUs (AMD EPYC, Intel Xeon).", "r²SCAN+rVV10 relaxation of the stack in our DFT code, 16 runs (186 atoms): 62 to 289 s each on 16 vCPUs (AMD EPYC, Intel Xeon)."]}